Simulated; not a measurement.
{"material": "amorphous Sn₅₄Ge₃₀Ga₁₆ oxide", "family": "amorphous oxide semiconductors", "design": {"base": "Sn", "second": "Ge", "second_percent": 30, "third": "Ga", "third_percent": 16, "fourth": null, "fourth_percent": 0}, "nominal_atomic_percent": {"Ga": 5.48, "Ge": 10.27, "O": 65.75, "Sn": 18.49}, "method": "One cell of this glass, which learned potentials quenched from the melt and DFT then relaxed. One cell's values scatter about the glass's. Springs kept the hot anions from pairing. So fast a quench leaves more disorder than a real glass has, and the composition may really crystallise or unmix. VASP then calculated the cells in r²SCAN+rVV10 at one k-point, without spin. A cell counts as relaxed if no force is over 0.15 eV/Å. A learned potential proposes how the ions follow a strain or a field, and directions in which it slides are pinned. That can leave one cell's modulus a fifth too high. The moduli are Voigt's averages, an upper bound. Neighbours are counted within 1.32 times the cation's usual distance to its three nearest anions, and their means are over the cations. The mean bond length averages each kind of bond's median. The formation energy is from the elements' crystals and molecules, whose runs had their own cutoff and k-meshes, with no correction. The electrons' responses are plain r²SCAN's. The spectrum is of independent electrons on a finer mesh, with the empty bands raised by HSE06's shift. Tauc's line is fitted where α is 30,000 to 200,000 per cm, and no gap is given where it ends well below the cells' lowest transitions. The index is at 633 nm, from ε∞ in a finite field, with that spectrum's dispersion.", "check_against_measurements": {"summary": "Against measurements on dense films and bulk glasses of oxides and oxynitrides, this method's mean error, and its root-mean-square error in a change, were: density 1% low and 5% (45 cases); Young's modulus 18% low and 21% (29 cases); index 1% high and 3% (34 cases); dielectric constant κ 3% low and 37% (76 cases); Tauc gap 13% low and 23% (31 cases, and 1 with no value). Over amorphous materials of all sorts, they were 1% high and 2% for 50 bond lengths, and 1% high and 13% for 53 coordination numbers. No formation energy or thermal conductivity was compared.", "properties": {"density": {"bar": "met", "least_change_taken_as_resolved": "12%"}, "Young's modulus": {"bar": "missed, with an error in a change of 21% (23% among films), against a bar of 11% and 64% for predicting no change", "least_change_taken_as_resolved": "26%"}, "refractive index": {"bar": "missed, with an error in a change of 4.1% among films, against a bar of 3.5% and 19% for predicting no change", "least_change_taken_as_resolved": "7%"}, "dielectric constant κ": {"bar": "missed, with an error in a change of 37% (45% among films), against a bar of 15% and 90% for predicting no change", "least_change_taken_as_resolved": "57%"}, "mean bond length": {"bar": "missed, with an error in a change of 2.7% among films, against a bar of 2% and 22% for predicting no change", "least_change_taken_as_resolved": "4%"}, "mean coordination number": {"bar": "missed, with an error in a change of 13% (15% among films), against a bar of 10% and 69% for predicting no change", "least_change_taken_as_resolved": "17%"}}}, "atoms_in_the_cell": {"Ga": 6, "Ge": 10, "O": 65, "Sn": 18}, "density_g_per_cm3": 5.632, "youngs_modulus_gpa": 85.977, "mean_coordination": 5.147, "mean_bond_length_angstrom": 1.977, "formation_energy_ev_per_atom": -1.739, "static_dielectric_constant": 13.012, "refractive_index": 1.955, "bulk_modulus_gpa": 83.254, "shear_modulus_gpa": 32.374, "electronic_dielectric_constant": 3.666, "hse06_gap_between_levels_at_gamma_ev": 2.621, "failures": [], "structure_from_the_learned_potential": {"cubic_cell_side_angstrom": 10.872, "positions_angstrom": {"Ga": [[7.871, 4.964, 4.969], [10.254, 8.387, 8.91], [6.98, 9.472, 4.296], [7.861, 6.997, 2.533], [8.531, 3.916, 1.887], [5.841, 1.381, 10.167]], "Ge": [[1.247, 1.354, 6.344], [0.685, 5.878, 7.706], [6.176, 2.088, 2.721], [7.612, 7.064, 10.253], [5.044, 8.914, 10.347], [10.536, 3.032, 4.324], [1.411, 10.523, 10.752], [4.709, 5.358, 5.974], [5.192, 8.438, 6.564], [8.433, 7.856, 6.296]], "O": [[4.142, 2.0, 9.473], [6.051, 5.269, 4.939], [9.615, 4.358, 0.43], [8.838, 6.68, 5.074], [7.481, 10.72, 3.08], [10.324, 3.088, 2.531], [8.483, 9.473, 5.51], [2.018, 10.29, 9.112], [4.239, 6.992, 6.405], [9.356, 7.337, 10.259], [1.137, 6.33, 0.641], [0.624, 0.818, 2.971], [6.79, 7.835, 3.686], [4.936, 4.159, 7.334], [7.032, 3.802, 0.542], [10.496, 4.591, 8.276], [8.986, 0.438, 0.988], [4.157, 5.044, 10.251], [2.317, 3.256, 1.811], [3.957, 5.756, 2.101], [2.689, 0.328, 6.41], [0.937, 7.281, 8.824], [5.516, 9.158, 1.135], [9.442, 1.619, 4.702], [7.336, 0.128, 10.071], [9.839, 4.529, 4.787], [4.367, 9.309, 7.77], [0.916, 6.073, 6.05], [1.186, 7.906, 4.09], [4.866, 10.607, 9.845], [2.945, 10.549, 3.673], [0.333, 1.133, 10.312], [7.457, 5.692, 9.139], [5.872, 1.13, 1.231], [9.834, 6.814, 2.48], [7.816, 5.142, 3.032], [6.848, 6.463, 0.901], [1.237, 9.38, 1.379], [10.578, 9.547, 10.394], [5.357, 9.696, 5.243], [2.427, 5.404, 8.3], [7.838, 3.778, 6.397], [1.523, 3.831, 10.267], [7.909, 2.365, 2.683], [3.3, 4.71, 5.198], [6.634, 2.729, 9.035], [9.993, 9.624, 3.053], [1.183, 5.031, 3.202], [0.338, 10.704, 5.609], [5.185, 3.524, 2.449], [9.271, 2.402, 9.332], [9.651, 7.479, 7.443], [5.925, 1.488, 4.348], [4.86, 1.347, 6.878], [2.072, 2.479, 7.843], [6.797, 7.777, 6.858], [8.26, 8.553, 1.254], [9.535, 10.103, 8.204], [3.56, 8.044, 10.304], [1.156, 2.645, 5.136], [7.58, 0.866, 6.956], [6.489, 8.224, 9.576], [3.443, 2.191, 3.872], [10.68, 1.583, 7.355], [2.745, 0.549, 0.636]], "Sn": [[3.235, 4.323, 3.305], [9.333, 0.268, 6.43], [10.316, 8.374, 1.275], [6.503, 2.521, 6.999], [9.399, 0.736, 2.872], [5.424, 5.0, 1.036], [0.004, 6.328, 4.3], [2.499, 6.447, 10.095], [3.516, 3.738, 8.753], [0.377, 2.821, 8.985], [4.233, 0.635, 5.027], [0.702, 4.429, 1.224], [7.152, 10.246, 1.135], [9.33, 0.405, 9.854], [3.642, 0.252, 8.307], [2.459, 1.317, 2.379], [1.018, 9.794, 3.8], [8.153, 3.981, 9.716]]}}, "structure_relaxed_by_dft": {"cubic_cell_side_angstrom": 10.841, "positions_angstrom": {"Ga": [[7.855, 4.928, 4.958], [10.235, 8.397, 8.878], [6.958, 9.443, 4.291], [7.825, 6.971, 2.547], [8.5, 3.907, 1.848], [5.827, 1.409, 10.145]], "Ge": [[1.258, 1.354, 6.32], [0.638, 5.894, 7.691], [6.164, 2.085, 2.735], [7.598, 7.082, 10.25], [5.012, 8.904, 10.343], [10.534, 3.015, 4.279], [1.403, 10.489, 10.727], [4.684, 5.327, 5.966], [5.177, 8.404, 6.565], [8.413, 7.814, 6.282]], "O": [[4.12, 2.011, 9.453], [6.015, 5.168, 4.909], [9.598, 4.372, 0.401], [8.816, 6.653, 5.044], [7.464, 10.692, 3.074], [10.309, 3.059, 2.484], [8.467, 9.435, 5.503], [1.994, 10.262, 9.074], [4.216, 6.965, 6.386], [9.358, 7.313, 10.233], [1.125, 6.308, 0.641], [0.645, 0.808, 2.922], [6.743, 7.796, 3.704], [4.896, 4.142, 7.329], [7.014, 3.799, 0.504], [10.436, 4.595, 8.294], [8.942, 0.473, 0.978], [4.14, 5.048, 10.222], [2.329, 3.239, 1.795], [3.932, 5.755, 2.088], [2.685, 0.301, 6.401], [0.946, 7.3, 8.802], [5.479, 9.137, 1.174], [9.427, 1.612, 4.676], [7.306, 0.125, 10.026], [9.805, 4.492, 4.763], [4.362, 9.275, 7.779], [0.905, 6.035, 6.032], [1.177, 7.869, 4.081], [4.842, 10.593, 9.841], [2.961, 10.5, 3.66], [0.336, 1.145, 10.283], [7.428, 5.726, 9.109], [5.847, 1.136, 1.238], [9.8, 6.771, 2.471], [7.783, 5.113, 3.021], [6.815, 6.452, 0.912], [1.253, 9.318, 1.378], [10.535, 9.543, 10.384], [5.342, 9.669, 5.248], [2.39, 5.399, 8.274], [7.824, 3.812, 6.456], [1.536, 3.797, 10.224], [7.897, 2.366, 2.684], [3.271, 4.685, 5.187], [6.622, 2.733, 8.997], [9.968, 9.585, 3.024], [1.177, 4.995, 3.19], [0.349, 10.674, 5.565], [5.178, 3.523, 2.443], [9.235, 2.401, 9.309], [9.637, 7.428, 7.432], [5.922, 1.481, 4.366], [4.849, 1.331, 6.873], [2.056, 2.476, 7.794], [6.778, 7.726, 6.852], [8.226, 8.522, 1.231], [9.514, 10.079, 8.172], [3.526, 8.038, 10.304], [1.188, 2.633, 5.093], [7.569, 0.871, 6.922], [6.462, 8.226, 9.565], [3.461, 2.178, 3.876], [10.636, 1.597, 7.309], [2.757, 0.534, 0.626]], "Sn": [[3.238, 4.309, 3.294], [9.318, 0.267, 6.391], [10.294, 8.315, 1.262], [6.48, 2.517, 6.974], [9.385, 0.727, 2.852], [5.405, 4.99, 1.028], [0.007, 6.29, 4.281], [2.48, 6.443, 10.061], [3.47, 3.735, 8.743], [0.367, 2.805, 8.947], [4.226, 0.62, 5.029], [0.706, 4.399, 1.208], [7.119, 10.223, 1.129], [9.293, 0.419, 9.826], [3.631, 0.252, 8.298], [2.497, 1.303, 2.369], [1.037, 9.752, 3.753], [8.141, 4.009, 9.634]]}}, "run_times": ["melt and quench on the learned potential PET-MAD-S 1.6 (with VASP's single points, to correct its pressure), 6 runs (99 to 102 atoms): 3,199 to 4,504 s each on 16 vCPUs (AMD EPYC, Intel Xeon).", "r²SCAN+rVV10 relaxation in VASP, 6 runs (99 to 102 atoms): 562 to 4,327 s each on 16 vCPUs (AMD EPYC, Intel Xeon).", "r²SCAN response to a field in VASP, 4 runs (99 to 102 atoms): 1,614 to 3,247 s each on 16 vCPUs (AMD EPYC).", "r²SCAN+rVV10 force constants in VASP, 4 runs (99 to 102 atoms): 1,194 to 3,440 s each on 16 vCPUs (AMD EPYC).", "r²SCAN+rVV10 elastic constants in VASP, 5 runs (99 to 102 atoms): 2,312 to 3,900 s each on 16 vCPUs (AMD EPYC).", "HSE06 levels in VASP, 4 runs (99 to 102 atoms): 378 to 549 s each on 16 vCPUs (AMD EPYC).", "r²SCAN optical spectrum in VASP, 4 runs (99 to 102 atoms): 2,047 to 3,825 s each on 16 vCPUs (AMD EPYC).", "r²SCAN+rVV10 elastic constants in VASP, with no result: 4,092 s on 16 vCPUs (AMD EPYC).", "r²SCAN response to a field in VASP (again, by damped steps, as the Born charges had missed their sum rule) (100 atoms): 6,148 s on 16 vCPUs (AMD EPYC)."]}